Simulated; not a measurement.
{"formula": "ScNiIn", "space_group": "Pmma", "property": "relaxed structure and formation energy", "method": {"name": "r²SCAN", "program": "dft", "known_error": "On alloys and other crystals with few anions or none in our tests, it missed measured formation enthalpies by 0.05 eV per atom and volumes by 1.5% on average."}, "notes": ["A learned potential took the relaxation's first steps, and DFT finished it. No distortion of lower symmetry was looked for, except any that an order of spins or orbitals brings, so the crystal may be unstable against one.", "The hull is built from a list of measured and predicted phases of these elements, in the same method. Most of those were relaxed by a learned potential and then loosely by DFT, which in a few left the potential's cell as it was.", "In our tests the cohesive energies of 22 transition metals missed by 0.4 eV per atom on average, and a compound carries its elements' errors in proportion.", "The states at the Fermi level are averaged over about 0.1 eV.", "A label such as Sc1 counts that element's sites, in the structure's order."], "structure": {"cell": {"a": 12.767, "b": 3.376, "c": 7.423}, "sites": [["Sc", "2e", 0.25, 0, 0.1677], ["Sc", "4i", 0.0474, 0, 0.7929], ["Ni", "2e", 0.25, 0, 0.5601], ["Ni", "4j", 0.0911, 0.5, 0.0671], ["In", "2f", 0.25, 0.5, 0.8272], ["In", "4j", 0.1122, 0.5, 0.4323]], "relaxed_in": "r²SCAN", "before_relaxation": {"source": "a calculated one from the Alexandria database", "space_group": "Pmma", "cell": {"a": 13.026, "b": 3.338, "c": 7.529}, "sites": [["Sc", "2e", 0.25, 0, 0.1701], ["Sc", "4i", 0.0485, 0, 0.7955], ["Ni", "2e", 0.25, 0, 0.5595], ["Ni", "4j", 0.0911, 0.5, 0.0678], ["In", "2f", 0.25, 0.5, 0.831], ["In", "4j", 0.1105, 0.5, 0.4318]]}}, "values": {"formation_energy_eV_per_atom": -0.528, "energy_above_hull_meV_per_atom": 0, "cohesive_energy_eV_per_atom": 4.22, "band_gap_eV": 0.0, "states_at_fermi_level_per_eV_per_atom": 0.74, "unenhanced_sommerfeld_coefficient_mJ_per_K2_per_mol_of_atoms": 1.74, "density_g_per_cm3": 6.8, "volume_Å3_per_atom": 17.78, "magnetic_order": "none", "dimensions_of_bonding": 3, "is_polar": false, "nearest_neighbours_Å": {"Ni–Ni": 2.53, "Ni–In": 2.6, "Sc–Ni": 2.66}, "neighbours": {"Sc1": "5 Ni (4 at 2.74 and 1 at 2.91 Å), 6 In (2 at 3.04 and 4 at 3.13 Å) and 2 Sc at 3.38 Å", "Sc2": "5 Ni (2 at 2.66, 2 at 2.70 and 1 at 3.11 Å), 6 In (2 at 3.10, 2 at 3.13 and 2 at 3.27 Å) and 3 Sc (1 at 3.30 and 2 at 3.38 Å)", "Ni1": "6 In (2 at 2.60 and 4 at 2.62 Å) and 3 Sc (1 at 2.91 and 2 at 3.11 Å)", "Ni2": "1 Ni at 2.53 Å, 6 Sc (2 at 2.66, 2 at 2.70 and 2 at 2.74 Å) and 2 In at 2.70 and 2.72 Å", "In1": "4 Ni (2 at 2.60 and 2 at 2.70 Å) and 6 Sc (2 at 3.04 and 4 at 3.10 Å)", "In2": "3 Ni (2 at 2.62 and 1 at 2.72 Å), 5 In at 3.04 to 3.52 Å and 6 Sc (4 at 3.13 and 2 at 3.27 Å)"}, "lowest_mixture_of_other_formulas": [{"formula": "Sc3Ni2In4", "space_group": "P-6", "share_of_atoms": 0.75, "formation_energy_eV_per_atom": -0.542, "structure_is_from": "our own calculations"}, {"formula": "ScNi2", "space_group": "Fd-3m", "share_of_atoms": 0.25, "formation_energy_eV_per_atom": -0.488, "structure_is_from": "the Materials Project"}], "energy_above_that_mixture_meV_per_atom": 0}, "notes_on_the_results": {"notes": ["The formation energy is relative to hcp Sc (ferromagnetic in r²SCAN, unlike the real metal; the moments lower it by about 40 meV per atom), ferromagnetic fcc Ni and tetragonal In.", "Another structure of this formula, one built by analogy with a form of LuNiIn, in space group P-62m, lies 14 meV per atom above the crystal.", "The relaxed crystal is itself among the listed phases, one from Alexandria.", "No lower state came from starting with parallel or opposed spins."]}, "run_times": {"relaxation_and_ground_state": ["The learned potential PET-OMat, first guess at the structure, which DFT may not use (18 atoms): 12 s on 4 vCPUs (AMD EPYC).", "r²SCAN single point, 4 runs (18 atoms): from 18 s (112 k-points, light settings) to 77 s (36 k-points, spin-polarised) on 4 vCPUs, summing to 3.1 min.", "r²SCAN single point, 10 runs: from 33 s to 4.2 min (both of those: 18 atoms, 112 k-points, spin-polarised, light settings) on 16 vCPUs, summing to 20 min.", "r²SCAN relaxation (18 atoms, 165 k-points, 7 steps): 2.1 min on 16 vCPUs (Intel Xeon).", "r²SCAN single point with band energies (18 atoms, 144 k-points, bands at 150 k-points): 58 s on 16 vCPUs (AMD EPYC).", "Together these used 6.3 vCPU-hours."]}}